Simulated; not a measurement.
{"series": "Exchange of hydroxide, oxide or water for L, with a charge of −1, and a proton, to give Ta(V) with 2 × L, at a net charge of 0", "what_changes": "the ligand L", "about": "These values are gathered from the members' own records, and the series may have further members that aren't given here. A pair of members is compared in the methods that have both. The methods disagree on it if two put it in opposite orders, each by more than any stated margin, and it's otherwise too close to tell if one is within that margin. Signs are counted likewise. A percentage is null where the mean size is within the margin. Agreement between methods doesn't show that they're right.", "quantities": [{"quantity": "log₁₀ K of exchange, with 12 outer waters", "methods_and_checks": ["Single points in def2-TZVPD and SMD water, with any CCSD(T) in a local approximation (DLPNO) and near its basis limit, on B3LYP-D4's structures and vibrations of the lowest forms that a learned potential proposed, at 25 °C. Any CCSD(T) has ωB97M-V's outer waters. All methods share their arrangements, which scatter by about 6 kJ/mol a solute, so small differences between members may be chance. We found too few measured constants of this sort to check it. As a rough guide, this is the check of our binding constants. Against 553 binding constants that were measured, or follow from measured constants, ωB97M-V's values with 12 outer waters were 2.5 powers of ten off on average (50% of their mean size), with a mean error of +1.8.", "The local approximation can err more for a metal's oxo ions than for other species. On seven such reactions it was within 0.04 eV of canonical CCSD(T) for four, and off by 1.0, 2.2 and 2.3 powers of ten for the rest, the last being for HMnO₄'s pKa with no outer waters, which it puts at −2.0 against the canonical −4.3 (about 50% off)."], "members": [{"member": "chloride, as Cl⁻", "note": "[TaCl(OH)₄(H₂O)] + Cl⁻ + H⁺ ⇌ [TaCl₂(OH)₃(H₂O)] + H₂O.", "ωB97M-V": -4.3, "PBE0-D3(BJ)": -4.5, "r²SCAN-D4": -5.8, "CCSD(T)": -2.5}, {"member": "sulfate, as HSO₄⁻", "note": "[Ta(SO₄)(OH)₃(H₂O)₂] + HSO₄⁻ + H⁺ ⇌ [Ta(SO₄)₂(OH)(H₂O)₃] + H₂O.", "ωB97M-V": -3.1, "PBE0-D3(BJ)": -6.5, "r²SCAN-D4": -5.6, "CCSD(T)": -1.1}], "agreement": {"margin": 0.5, "all methods": {"on_each_member's_sign": {"agree": 2, "disagree": 0}, "on_each_pair's_order": {"agree": 0, "disagree": 1}}, "PBE0-D3(BJ) against ωB97M-V": {"on_each_member's_sign": {"agree": 2, "disagree": 0}, "on_each_pair's_order": {"agree": 0, "disagree": 1}, "mean_difference": -1.8, "mean_absolute_difference_as_percent_of_the_mean_size": 48.6, "mean_absolute_difference_in_changes_between_members_as_percent_of_their_mean_size": 266.7}, "r²SCAN-D4 against ωB97M-V": {"on_each_member's_sign": {"agree": 2, "disagree": 0}, "on_each_pair's_order": {"agree": 0, "disagree": 0, "too_close_to_tell": 1}, "mean_difference": -2.0, "mean_absolute_difference_as_percent_of_the_mean_size": 54.1, "mean_absolute_difference_in_changes_between_members_as_percent_of_their_mean_size": 83.3}, "CCSD(T) against ωB97M-V": {"on_each_member's_sign": {"agree": 2, "disagree": 0}, "on_each_pair's_order": {"agree": 1, "disagree": 0}, "mean_difference": 1.9, "mean_absolute_difference_as_percent_of_the_mean_size": 51.4, "mean_absolute_difference_in_changes_between_members_as_percent_of_their_mean_size": 16.7}}}, {"quantity": "log₁₀ K of exchange, with no outer waters", "methods_and_checks": ["Single points in def2-TZVPD and SMD water, with any CCSD(T) in a local approximation (DLPNO) and near its basis limit, on B3LYP-D4's structures and vibrations of the lowest forms that a learned potential proposed, at 25 °C. Each species' form was chosen by ωB97M-V, allowing for outer waters, and so needn't be its lowest without them, or in another method. We found too few measured constants of this sort to check it. As a rough guide, this is the check of our binding constants. Against 553 binding constants that were measured, or follow from measured constants, ωB97M-V's values with no outer waters were 9.3 powers of ten off on average (185% of their mean size), with a mean error of +9.3.", "The local approximation can err more for a metal's oxo ions than for other species. On seven such reactions it was within 0.04 eV of canonical CCSD(T) for four, and off by 1.0, 2.2 and 2.3 powers of ten for the rest, the last being for HMnO₄'s pKa with no outer waters, which it puts at −2.0 against the canonical −4.3 (about 50% off)."], "members": [{"member": "chloride, as Cl⁻", "note": "[TaCl(OH)₄(H₂O)] + Cl⁻ + H⁺ ⇌ [TaCl₂(OH)₃(H₂O)] + H₂O.", "ωB97M-V": 2.3, "PBE0-D3(BJ)": 5.8, "r²SCAN-D4": 4.3, "LC-ωPBE-D3(BJ)": 5.8, "CCSD(T)": 5.8}, {"member": "sulfate, as HSO₄⁻", "note": "[Ta(SO₄)(OH)₃(H₂O)₂] + HSO₄⁻ + H⁺ ⇌ [Ta(SO₄)₂(OH)(H₂O)₃] + H₂O.", "ωB97M-V": -10.4, "PBE0-D3(BJ)": -9.9, "r²SCAN-D4": -9.6, "LC-ωPBE-D3(BJ)": -8.6, "CCSD(T)": -6.7}], "agreement": {"margin": 0.5, "all methods": {"on_each_member's_sign": {"agree": 2, "disagree": 0}, "on_each_pair's_order": {"agree": 1, "disagree": 0}}, "PBE0-D3(BJ) against ωB97M-V": {"on_each_member's_sign": {"agree": 2, "disagree": 0}, "on_each_pair's_order": {"agree": 1, "disagree": 0}, "mean_difference": 2.0, "mean_absolute_difference_as_percent_of_the_mean_size": 31.5, "mean_absolute_difference_in_changes_between_members_as_percent_of_their_mean_size": 23.6}, "r²SCAN-D4 against ωB97M-V": {"on_each_member's_sign": {"agree": 2, "disagree": 0}, "on_each_pair's_order": {"agree": 1, "disagree": 0}, "mean_difference": 1.4, "mean_absolute_difference_as_percent_of_the_mean_size": 22.0, "mean_absolute_difference_in_changes_between_members_as_percent_of_their_mean_size": 9.4}, "LC-ωPBE-D3(BJ) against ωB97M-V": {"on_each_member's_sign": {"agree": 2, "disagree": 0}, "on_each_pair's_order": {"agree": 1, "disagree": 0}, "mean_difference": 2.65, "mean_absolute_difference_as_percent_of_the_mean_size": 41.7, "mean_absolute_difference_in_changes_between_members_as_percent_of_their_mean_size": 13.4}, "CCSD(T) against ωB97M-V": {"on_each_member's_sign": {"agree": 2, "disagree": 0}, "on_each_pair's_order": {"agree": 1, "disagree": 0}, "mean_difference": 3.6, "mean_absolute_difference_as_percent_of_the_mean_size": 56.7, "mean_absolute_difference_in_changes_between_members_as_percent_of_their_mean_size": 1.6}}}, {"quantity": "the product's shortest bond from the centre to that ligand, in Å", "methods_and_checks": ["B3LYP-D4 in C-PCM water, with no outer waters. Each species' form was chosen by ωB97M-V, allowing for outer waters, and so needn't be its lowest without them, or in another method."], "members": [{"member": "chloride, as Cl⁻", "note": "In [TaCl₂(OH)₃(H₂O)].", "B3LYP-D4": 2.452}, {"member": "sulfate, as HSO₄⁻", "note": "In [Ta(SO₄)₂(OH)(H₂O)₃].", "B3LYP-D4": 2.071}]}]}